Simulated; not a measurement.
{"formula": "Cs2NaFe(CN)6", "space_group": "P2_1/c", "property": "orbital make-up of the electronic states", "method": {"name": "r²SCAN, with Löwdin's projections of the states", "program": "our DFT code", "known_error": "In our tests on 61 crystals, our DFT code and VASP agreed within 0.05 eV on a centre and 1 point on a share nine times in ten, but another choice of orbitals often changes a share by 10 to 60% of itself, and typically moves a centre by 0.1 eV, or by 0.3 for an early metal's d and 0.7 for a metal's p."}, "notes": ["Our DFT code projects the states on free atoms' orbitals, made orthogonal by Löwdin's method, and our own script averages over energy, so counts and shares are approximate.", "A shell's centre is the mean energy of the middle 80% of its filled states, over all its element's atoms, and its marks are the means around their 10% and 90% points. Its count includes its share of the bonds, so a formally empty shell has one too.", "What a shell has below the lowest energy that is counted, as in the 2s bands of N, O and F, is left out, so its count can be short.", "Energies are from the valence-band top, and states are counted down to −12 eV, or −17 for Cs 5p. A shell may have gaps between its marks, so its centre is a mean and needn't be a level. Weight in a distant band can pull a mark far out, and the centre too.", "The shares of the highest filled and the lowest empty state are means over any states that are degenerate with them. Those within 0.3 eV can differ, since a flatter band nearby can outweigh that state.", "The rest of the states lies in shells that aren't named, such as most elements' outer s, or in no orbital, as between the atoms. Most metals' empty p shells aren't projected on, so their neighbours' counts and shares take in part of that weight.", "The empty d shell of Cs isn't projected on, so the other atoms' shares take in part of that weight.", "These states are calculated without spin–orbit coupling, which would split Cs 5p.", "The remaining notes are on the crystal's structure and ground state.", "r²SCAN can choose the wrong magnetic order, or give one to a crystal that really has none."], "caution": "The crystal's structure or ground state is in some doubt; see the notes after the results.", "structure": {"cell": {"a": 7.544, "b": 7.745, "c": 13.24, "beta": 125.59}, "sites": [["Cs", "4e", 0.2643, 0.0481, 0.7499], ["Na", "2a", 0, 0, 0], ["Fe", "2d", 0.5, 0, 0.5], ["C", "4e", 0.2756, 0.014, 0.3259], ["C", "4e", 0.3236, 0.644, 0.0258], ["C", "4e", 0.3764, 0.1969, 0.5249], ["N", "4e", 0.139, 0.0229, 0.2198], ["N", "4e", 0.2174, 0.7325, 0.0419], ["N", "4e", 0.3061, 0.1825, 0.0428]], "relaxed_in": "r²SCAN", "starting_structure": "a measured one from the Crystallography Open Database"}, "values": {"filled_shells": {"Cs 5p": {"electrons_per_atom": 6.0, "centre_eV": -6.95, "lower_mark_eV": -7.0, "upper_mark_eV": -6.5}, "Fe 3d": {"electrons_per_atom": 6.6, "centre_eV": -2.22, "lower_mark_eV": -5.6, "upper_mark_eV": -0.1}, "C 2p": {"electrons_per_atom": 2.5, "centre_eV": -3.43, "lower_mark_eV": -6.4, "upper_mark_eV": -2.0}, "N 2p": {"electrons_per_atom": 3.6, "centre_eV": -2.76, "lower_mark_eV": -4.6, "upper_mark_eV": -1.6}}, "shares_within_0.3_eV_of_the_valence_band_top_percent": {"Fe 3d": 74, "N 2p": 24, "C 2p": 1, "the rest": 1}, "shares_within_0.3_eV_of_the_conduction_band_bottom_percent": {"Fe 3d": 74, "N 2p": 24, "C 2p": 1, "the rest": 1}, "shares_of_the_highest_filled_state_percent": {"Fe 3d": 73, "N 2p": 25, "C 2p": 1, "the rest": 1}, "shares_of_the_lowest_empty_state_percent": {"Fe 3d": 74, "N 2p": 24, "C 2p": 1, "the rest": 2}, "other_spins_edge_below_the_valence_band_top_eV": 0.6, "other_spins_edge_above_the_conduction_band_bottom_eV": 3.22, "top_and_bottom_have_opposite_spins": false}, "ground_state": {"method": "r²SCAN", "program": "our DFT code", "energy_above_hull_meV_per_atom": 95, "magnetic_order": "ferromagnetic", "kind_of_order_is_decided_in_this_method": false}, "notes_on_the_results": {"notes": ["The highest energy at which Cs 5p holds most of the states is −6.83 eV, and the next band begins 0.90 eV above that.", "The remaining notes are on the crystal's structure and ground state.", "The magnetic order is undecided, since the lowest states are too close to rank with confidence. The spins lie 7.5 Å or more apart and hardly couple, so they would be paramagnetic at all but the lowest temperatures.", "The gap depends on the order: in r²SCAN and on the same k-points, another state, with opposed spins and no net moment, has a gap that is 0.05 eV wider.", "Without a U, the gap in r²SCAN of a compound with moments on an open d shell can be several times too narrow."]}, "run_times": {"this_property": ["Our DFT code, r²SCAN single point with density of states (32 atoms, 48 k-points, 336-point k-mesh for the density of states, spin-polarised): 4.0 min on 16 vCPUs (Intel Xeon)."]}}